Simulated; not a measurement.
{"formula": "C8H18Cu3N12O6S2", "space_group": "P-1", "property": "relaxed structure and formation energy", "method": {"name": "r²SCAN+rVV10", "program": "dft", "known_error": "On molecular and organic crystals with hydrogen in our tests, none with a Hubbard U, it put 14 formation energies 0.1 eV per atom below their measured enthalpies, and made volumes 5% too small, on average. Its competing phases and elements may have used any of our builds. Put on one zero, their energies agreed within 0.13 meV per atom in nine of ten, but about one magnetic run in fifty ended in another state."}, "notes": ["The hull is built from a list of measured and predicted phases of these elements, in the same method. Most of those were relaxed by a learned potential and then loosely by DFT, which in a few left the potential's cell as it was.", "In our tests the cohesive energies of 22 transition metals missed by 0.4 eV per atom on average, and a compound carries its elements' errors in proportion.", "The formation energy leaves out zero-point energy, which matters with so much hydrogen.", "An organic compound can lie far above the hull and still keep, since its bonds change only over high barriers.", "The groups are judged by their atoms' distances, and leave out bonds to metals.", "A label such as Cu1 counts that element's sites, in the structure's order.", "The formation energy is relative to fcc Cu, graphite, O₂ molecules, N₂ molecules, H₂ molecules and orthorhombic S₈.", "Our list of phases has no other structure of this formula, so none was compared.", "r²SCAN makes azides too stable beside N₂. In our tests without dispersion, 11 metal azides all came out below their measured formation enthalpies (Gray and Waddington, 1956, Proc. R. Soc. Lond. A 235, 106), by 0.5 to 1.1 eV for each N₃ group. So an azide can seem stable though the real one would release energy by giving off N₂.", "r²SCAN binds monovalent Cu in oxides too weakly against divalent Cu and the metal, by about 0.1 eV for each Cu atom in our test against measurement. So it makes Cu₂O unstable against CuO and Cu, though the real one is stable.", "Without a U, the gap in r²SCAN+rVV10 of a compound with moments on an open d shell can be several times too narrow.", "r²SCAN+rVV10 can choose the wrong magnetic order, or give one to a crystal that really has none."], "caution": "Some of these results are doubtful; see the notes after them.", "values": {"formation_energy_eV_per_atom": -0.154, "energy_above_hull_meV_per_atom": 371, "cohesive_energy_eV_per_atom": 4.17, "band_gap_eV": 1.09, "gap_is_direct": false, "least_direct_gap_eV": 1.27, "density_g_per_cm3": 1.99, "volume_Å3_per_atom": 10.8, "magnetic_order": "ferromagnetic", "kind_of_order_is_decided_in_this_method": false, "net_moment_μB_per_formula_unit": 3.0, "covalent_groups_of_non_metals_per_formula_unit": {"C2H6OS": 2, "C2H3O2": 2, "N3": 4}, "dimensions_of_bonding": 1, "is_polar": false, "nearest_neighbours_Å": {"C–H": 1.09, "N–N": 1.14, "C–O": 1.26, "O–S": 1.53, "Cu–O": 1.93}, "neighbours": {"Cu1": "4 O (2 at 1.93 and 2 at 2.50 Å) and 2 N at 1.99 Å", "Cu2": "2 O at 1.94 and 2.28 Å and 3 N (1 at 1.97, 1 at 1.98 and 1 at 2.01 Å) [distorted CuO₂N₃ square pyramid]", "C1 and C4": "3 H at 1.09 Å and 1 S at 1.79 Å", "C2": "2 O at 1.26 and 1.27 Å (126° apart) and 1 C at 1.50 Å", "C3": "3 H at 1.09 Å and 1 C at 1.50 Å", "O1 and O3": "1 C at 1.26 to 1.27 Å and 1 Cu at 1.93 to 1.94 Å (C–O–Cu 128 to 130°)", "O2": "1 S at 1.53 Å and 2 Cu at 2.28 and 2.50 Å", "N1 and N5": "1 N at 1.21 Å and 2 Cu at 1.97 to 2.01 Å", "N2 and N6": "1 N at 1.14 Å", "N3 and N4": "2 N at 1.14 to 1.21 Å (178° apart)", "H1, H2, H3, H4, H5, H6, H7, H8 and H9": "1 C at 1.09 Å", "S": "1 O at 1.53 Å and 2 C at 1.79 Å"}, "shortest_distances_of_other_pairs_Å": {"Cu–Cu": 3.07}, "lowest_mixture_of_other_formulas": [{"formula": "NH4CH2O2N", "space_group": "Ibam", "share_of_atoms": 0.673, "formation_energy_eV_per_atom": -0.731, "structure_is_from": "the Materials Project"}, {"formula": "N2", "space_group": "P4_2/mnm", "share_of_atoms": 0.122, "formation_energy_eV_per_atom": -0.047, "structure_is_from": "the Materials Project"}, {"formula": "Cu3S2", "space_group": "P-42_1m", "share_of_atoms": 0.102, "formation_energy_eV_per_atom": -0.267, "structure_is_by_analogy": true}, {"formula": "C", "share_of_atoms": 0.102}], "energy_above_that_mixture_meV_per_atom": 371}, "structure": {"cell": {"a": 8.306, "b": 8.436, "c": 9.187, "alpha": 91.64, "beta": 110.82, "gamma": 115.69}, "sites": [["Cu", "1a", 0, 0, 0], ["Cu", "2i", 0.3158, 0.3146, 0.9367], ["C", "2i", 0.031, 0.63, 0.7549], ["C", "2i", 0.0677, 0.9137, 0.3132], ["C", "2i", 0.2089, 0.959, 0.4841], ["C", "2i", 0.2834, 0.6496, 0.2322], ["O", "2i", 0.1012, 0.2195, 0.7275], ["O", "2i", 0.1118, 0.3312, 0.0418], ["O", "2i", 0.1286, 0.0127, 0.2241], ["N", "2i", 0.2527, 0.0723, 0.9806], ["N", "2i", 0.3362, 0.589, 0.6087], ["N", "2i", 0.3864, 0.5709, 0.7373], ["N", "2i", 0.3786, 0.0493, 0.0796], ["N", "2i", 0.4347, 0.5495, 0.8726], ["N", "2i", 0.4966, 0.0241, 0.1696], ["H", "2i", 0.0123, 0.4359, 0.3665], ["H", "2i", 0.1106, 0.5764, 0.8425], ["H", "2i", 0.117, 0.7756, 0.7733], ["H", "2i", 0.1852, 0.8382, 0.5318], ["H", "2i", 0.1729, 0.6756, 0.1451], ["H", "2i", 0.1867, 0.0476, 0.5553], ["H", "2i", 0.3243, 0.7129, 0.3538], ["H", "2i", 0.3586, 1.0309, 0.4942], ["H", "2i", 0.4132, 0.6954, 0.207], ["S", "2i", 0.1862, 0.4121, 0.2189]], "relaxed_in": "r²SCAN+rVV10", "before_relaxation": {"source": "a measured one from the Crystallography Open Database", "space_group": "P-1", "cell": {"a": 8.521, "b": 8.662, "c": 9.5, "alpha": 90.39, "beta": 112.69, "gamma": 116.26}, "sites": [["Cu", "1a", 0, 0, 0], ["Cu", "2i", 0.3169, 0.3156, 0.94], ["C", "2i", 0.0239, 0.6406, 0.7605], ["C", "2i", 0.065, 0.914, 0.3071], ["C", "2i", 0.2021, 0.9635, 0.4771], ["C", "2i", 0.281, 0.6353, 0.236], ["O", "2i", 0.1009, 0.2171, 0.7347], ["O", "2i", 0.1177, 0.3295, 0.0499], ["O", "2i", 0.1245, 0.0072, 0.2207], ["N", "2i", 0.254, 0.0817, 0.9911], ["N", "2i", 0.3244, 0.5829, 0.6194], ["N", "2i", 0.376, 0.5649, 0.7422], ["N", "2i", 0.3768, 0.0504, 0.0825], ["N", "2i", 0.4288, 0.5449, 0.8761], ["N", "2i", 0.4905, 0.0184, 0.1649], ["H", "2i", 0.0099, 0.4132, 0.3429], ["H", "2i", 0.0951, 0.5946, 0.8357], ["H", "2i", 0.1026, 0.7659, 0.7782], ["H", "2i", 0.1542, 0.8682, 0.5264], ["H", "2i", 0.1854, 0.6577, 0.1586], ["H", "2i", 0.2121, 0.067, 0.5259], ["H", "2i", 0.3111, 0.6893, 0.3382], ["H", "2i", 0.3278, 0.987, 0.4879], ["H", "2i", 0.3966, 0.6839, 0.2199], ["S", "2i", 0.1891, 0.4058, 0.2204]]}}, "measured": ["Measured at an unlisted temperature: a = 8.521 Å, b = 8.662 Å, c = 9.500 Å, α = 90.39°, β = 112.69° and γ = 116.26° (Acta Crystallographica E, 2007; COD 2216639). The relaxed volume is 6.6% smaller. In the measured cell, the relaxed fractional coordinates put every atom but H within 0.17 Å of its measured place, and every H within 0.44 Å. A measured place of H is often rough, above all where it was found with X-rays, which hardly see H and put it too near the atom that it is bonded to. One N atom's nearest N in the measured crystal lies at 1.12 Å, and in the relaxed one those two lie 1.14 Å apart. Either the calculation or the measurement may be at fault, since published coordinates are often much less sure than the cell."], "notes_on_the_results": {"notes": ["DFT reaches this structure both by itself and after a learned potential has taken the relaxation's first steps. No distortion of lower symmetry was looked for, except any that an order of spins or orbitals brings, so the crystal may be unstable against one.", "Its volume ends 7% smaller than in the measured structure from which it began. The calculation leaves out thermal and zero-point expansion.", "Through its 4 O and 2 N, Cu1 shares edges with 2 Cu. Through its 2 O and 3 N, Cu2 shares edges with 2 Cu. That count leaves out C and S.", "The strongest bonds, judged by their lengths, form chains, and the shortest contact between those is O–H at 2.35 Å. Between atoms other than H it is N–N at 2.98 Å.", "The magnetic order is undecided, since the lowest states are too close to rank with confidence.", "The band gap runs from the top of the valence bands at Γ in the majority spin to the bottom of the conduction bands at the zone-boundary point k = (0, 0.5, 0) in the other. The least direct gap within one spin lies at the zone-boundary point k = (0, 0.5, 0). Here k is in the reciprocal axes of the conventional cell."]}, "run_times": {"relaxation_and_ground_state": ["The learned potential PET-MAD, first guess at the structure, which DFT may not use (49 atoms): 37 s on 4 vCPUs (AMD EPYC).", "r²SCAN+rVV10 single point, 25 runs: from 13 s (49 atoms, 3×3×3 k-mesh, light settings) to 29 s (98 atoms, 12 k-points, spin-polarised, light settings) on 16 vCPUs (AMD EPYC), summing to 8.8 min.", "r²SCAN+rVV10 relaxation, 9 runs (spin-polarised): from 25 s (49 atoms, 3×3×3 k-mesh, 2 steps) to 4.5 min (98 atoms, 12 k-points, 11 steps) on 16 vCPUs, summing to 16 min.", "r²SCAN+rVV10 single point with band energies, 3 runs (49 atoms, 80 k-points, spin-polarised): from 48 s (bands at 44 k-points) to 77 s (bands at 97 k-points) on 16 vCPUs (AMD EPYC), summing to 3.0 min.", "Together these used 7.3 vCPU-hours."]}}